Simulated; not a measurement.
{"formula": "Ba3La2Cr2Ti3O15", "space_group": "Cmmm", "property": "orbital make-up of the electronic states", "method": {"name": "r²SCAN+U (U = 1 eV on Cr and 1.4 eV on Ti), with Löwdin's projections of the states", "program": "our DFT code", "known_error": "In our tests on eleven compounds of Cr to Ni, VASP's U, which acts on other orbitals than our DFT code's, gave the d states 1 to 9 points more of the valence edge, in one made the lowest empty state another band's, and moved the d states' centre up by up to 0.4 eV and the anion's p down by up to 0.6 in the five where those were compared, while another choice of orbitals often changes a share by 10 to 60% of itself."}, "notes": ["Our DFT code projects the states on free atoms' orbitals, made orthogonal by Löwdin's method, and our own script averages over energy, so counts and shares are approximate.", "A shell's centre is the mean energy of the middle 80% of its filled states, over all its element's atoms, and its marks are the means around their 10% and 90% points. Its count includes its share of the bonds, so a formally empty shell has one too.", "What a shell has below the lowest energy that is counted, as in the 2s bands of N, O and F, is left out, so its count can be short.", "Energies are from the valence-band top, and states are counted down to −12 eV, or −17 for Ba 5p. A shell may have gaps between its marks, so its centre is a mean and needn't be a level. Weight in a distant band can pull a mark far out, and the centre too.", "The U lowers the filled states of the shell that it acts on and raises the empty ones, so these figures depend on its size.", "The shares of the highest filled and the lowest empty state are means over any states that are degenerate with them. Those within 0.3 eV can differ, since a flatter band nearby can outweigh that state.", "The rest of the states lies in shells that aren't named, such as most elements' outer s, or in no orbital, as between the atoms. Most metals' empty p shells aren't projected on, so their neighbours' counts and shares take in part of that weight.", "The empty d shell of Ba is projected on for the shares, and not for the counts.", "The d shells of Ba and La are wide enough to take in part of the neighbours' states, so their weight in the filled states can be too high.", "The f shell of La is empty in the free atom, so its count is mixed in from other states, and its weight in the filled states depends much on the projection.", "These states are calculated without spin–orbit coupling, which would split Ba 5p.", "The remaining notes are on the crystal's structure and ground state.", "In our tests on oxides, the gap in r²SCAN with a U missed measured ones by 0.5 eV on average, and was about as often too wide as too narrow.", "r²SCAN+U can choose the wrong magnetic order, or give one to a crystal that really has none."], "values": {"filled_shells": {"Ba 5p": {"electrons_per_atom": 5.9, "centre_eV": -11.01, "lower_mark_eV": -11.4, "upper_mark_eV": -8.9}, "La 5d": {"electrons_per_atom": 1.1, "centre_eV": -3.42, "lower_mark_eV": -5.0, "upper_mark_eV": -1.2}, "La 4f": {"electrons_per_atom": 0.2, "centre_eV": -2.38, "lower_mark_eV": -4.5, "upper_mark_eV": -0.7}, "Cr 3d": {"electrons_per_atom": 4.1, "centre_eV": -2.3, "lower_mark_eV": -4.8, "upper_mark_eV": -0.1}, "Ti 3d": {"electrons_per_atom": 1.9, "centre_eV": -3.98, "lower_mark_eV": -5.1, "upper_mark_eV": -2.4}, "O 2p": {"electrons_per_atom": 5.0, "centre_eV": -3.01, "lower_mark_eV": -4.9, "upper_mark_eV": -1.4}}, "shares_within_0.3_eV_of_the_valence_band_top_percent": {"Cr 3d": 58, "O 2p": 35, "La 5d": 3, "Ti 3d": 1, "La 4f": 1, "Ba 5d": 1, "the rest": 2}, "shares_within_0.3_eV_of_the_conduction_band_bottom_percent": {"Ti 3d": 88, "O 2p": 6, "Ba 5d": 2, "Cr 3d": 1, "La 5d": 1, "La 4f": 1, "the rest": 1}, "shares_of_the_highest_filled_state_percent": {"Cr 3d": 58, "O 2p": 35, "La 5d": 2, "La 4f": 1, "Ti 3d": 1, "Ba 5d": 1, "the rest": 2}, "shares_of_the_lowest_empty_state_percent": {"Ti 3d": 89, "O 2p": 5, "Ba 5d": 4, "Cr 3d": 1, "La 4f": 1}}, "structure": {"cell": {"a": 5.611, "b": 27.81, "c": 3.951}, "sites": [["Ba", "2a", 0, 0, 0], ["Ba", "4i", 0, 0.3977, 0], ["La", "4i", 0, 0.2029, 0], ["Cr", "4j", 0, 0.2988, 0.5], ["Ti", "2c", 0.5, 0, 0.5], ["Ti", "4j", 0, 0.1025, 0.5], ["O", "2b", 0.5, 0, 0], ["O", "4f", 0.25, 0.25, 0.5], ["O", "4i", 0, 0.1042, 0], ["O", "4i", 0, 0.295, 0], ["O", "8q", 0.2366, 0.1533, 0.5], ["O", "8q", 0.2494, 0.4489, 0.5]], "relaxed_in": "r²SCAN+U (U = 1 eV on Cr and 1.4 eV on Ti)", "starting_structure": "a calculated one from the Materials Project"}, "ground_state": {"method": "r²SCAN+U", "program": "our DFT code", "energy_above_hull_meV_per_atom": 13, "magnetic_order": "antiferromagnetic"}, "notes_on_the_results": {"notes": ["The highest energy at which Ba 5p holds most of the states is −10.62 eV, and the next band begins 4.70 eV above that."]}, "run_times": {"this_property": ["Our DFT code, r²SCAN+U single point with density of states, 2 runs (50 atoms, 5×5×5 k-mesh, 10×10×10 k-mesh for the density of states, spin-polarised): 6.0 to 7.2 min each on 16 vCPUs (AMD EPYC).", "Of these, the runs added for the analysis of the shells (methods run: r²SCAN+U) used 95 vCPU-minutes.", "Of these, the runs added for the analysis of the band edges (methods run: r²SCAN+U) used 1.9 vCPU-hours.", "A calculation may also rest on runs that weren't added for it."]}}